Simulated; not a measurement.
{"formula": "LiTlPuCl6", "space_group": "P-31c", "property": "magnetic ground state among collinear orders", "method": {"name": "r²SCAN+rVV10", "program": "dft", "known_error": "On compounds of Ce, Yb and the actinides in our tests, it told rightly whether a magnet has a net moment or is an antiferromagnet in 29 of 41, and gave moments to 30 of 43 that have no magnetic order."}, "notes": ["The moments are spins alone, and a site's is that within a sphere whose radius is about 0.4 of its atom's shortest bond.", "The values with spin–orbit coupling rest on a further run, with no atom moved and the spins started along c. All the others leave it out. A small change in an actinide's spin doesn't show that the coupling matters little.", "A partly filled 5f shell has several states in r²SCAN, and a calculation can end in one that is up to 0.1 eV per atom above the lowest, with another gap and another ranking of the magnetic orders.", "The moments on plutonium are the spins alone, without the orbital moment, which opposes the spin and is usually as large or larger. The real moments on plutonium, and their order, may be quite different, or they may vanish.", "r²SCAN puts the filled 5f levels of plutonium too high and the empty ones too low, so the real gap may be much wider than r²SCAN's, as it was by 1.5 to 2 eV in our tests of three dioxides."], "caution": "Some of these results are doubtful; see the notes after them.", "structure": {"cell": {"a": 6.716, "c": 13.455}, "sites": [["Li", "2c", "1/3", "2/3", 0.25], ["Tl", "2b", 0, 0, 0], ["Pu", "2d", "2/3", "1/3", 0.25], ["Cl", "12i", -0.0048, 0.3679, 0.6409]], "relaxed_in": "r²SCAN+rVV10", "starting_structure": "a calculated one from the Alexandria database"}, "values": {"magnetic_order": "ferromagnetic", "kind_of_order_is_decided_in_this_method": false, "net_moment_μB_per_formula_unit": 4.0, "magnetisation_T": 0.18, "site_moments_μB": {"Pu": 3.87}, "with_spin_orbit": {"sizes_of_spin_moments_μB": {"Pu": 3.68}, "net_spin_moment_μB_per_formula_unit": 3.86}, "without_it_on_the_same_k_points": {"sizes_of_spin_moments_μB": {"Pu": 3.87}, "net_spin_moment_μB_per_formula_unit": 4.0}, "list_of_orders_from_another_structure_or_filling": [{"order": "spins opposed in 2/3 of the Pu–Pu pairs at 6.81 Å and 1/3 at 7.64 Å", "energy_meV_per_magnetic_atom": -131}, {"order": "spins opposed in 2/3 of the Pu–Pu pairs at 6.81 Å and half at 7.64 Å", "energy_meV_per_magnetic_atom": -128}, {"order": "spins opposed in 2/3 of the Pu–Pu pairs at 6.81 Å and 2/3 at 7.64 Å", "energy_meV_per_magnetic_atom": -128}, {"order": "parallel spins", "energy_meV_per_magnetic_atom": 0}]}, "ground_state": {"method": "r²SCAN+rVV10", "program": "dft", "energy_above_hull_meV_per_atom": 24}, "notes_on_the_results": {"notes": ["By their coarse meshes of k-points, the list's energies can be several meV off.", "The magnetic order is undecided, since the lowest states are too close to rank with confidence. One of them has opposed spins and no net moment, and the values are for another.", "This is the lowest state found from six collinear starts. The list's distances and energies, per Pu, are from rougher runs with fewer k-points, on the structure to which parallel spins first relaxed. With the two compared states relaxed and with the full k-points, the best other state (spins opposed in none of the pairs at 6.81 Å and all at 7.64 Å) lies 0.1 meV per Pu higher. The list leaves out further states, from 0.0 up.", "Parallel spins gain 170 meV per Pu by a distortion that changes the crystal's symmetry, to which an opposed order led, and the comparison allows for that. Much of that gain may come from another filling of the f orbitals, and not from the atoms' moves.", "A distortion to a lower symmetry strains the crystal by up to 1.3% and shifts atoms by up to 0.05 Å, which is averaged out in the structure that is given.", "The list is from before parallel spins gained 170 meV per Pu, so its differences hold much of that gain, and aren't couplings of the spins."]}}